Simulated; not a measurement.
{"formula": "Sr2SeS", "space_group": "P4/mmm", "property": "orbital make-up of the electronic states", "method": {"name": "r²SCAN+rVV10, with Löwdin's projections of the states", "program": "our DFT code", "known_error": "In our tests on 61 crystals, our DFT code and VASP agreed within 0.05 eV on a centre and 1 point on a share nine times in ten, but another choice of orbitals often changes a share by 10 to 60% of itself, and typically moves a centre by 0.1 eV, or by 0.3 for an early metal's d and 0.7 for a metal's p."}, "notes": ["Our DFT code projects the states on free atoms' orbitals, made orthogonal by Löwdin's method, and our own script averages over energy, so counts and shares are approximate.", "A shell's centre is the mean energy of the middle 80% of its filled states, over all its element's atoms, and its marks are the means around their 10% and 90% points. Its count includes its share of the bonds, so a formally empty shell has one too.", "Energies are from the valence-band top, and states are counted down to −17 eV. A shell may have gaps between its marks, so its centre is a mean and needn't be a level. Weight in a distant band can pull a mark far out, and the centre too.", "The shares of the highest filled and the lowest empty state are means over any states that are degenerate with them. Those within 0.3 eV can differ, since a flatter band nearby can outweigh that state.", "The rest of the states lies in shells that aren't named, such as most elements' outer s, or in no orbital, as between the atoms. Most metals' empty p shells aren't projected on, so their neighbours' counts and shares take in part of that weight.", "The empty d shell of Sr is projected on for the shares, and not for the counts.", "The d shell of Sr is wide enough to take in part of the neighbours' states, so its weight in the filled states can be too high.", "These states are calculated without spin–orbit coupling, which would split Se 4p.", "The remaining notes are on the crystal's structure and ground state.", "The gap in r²SCAN+rVV10 is typically 20 to 30% too narrow, by our tests."], "caution": "The crystal's structure or ground state is in some doubt; see the notes after the results.", "values": {"filled_shells": {"Se 4p": {"electrons_per_atom": 5.5, "centre_eV": -1.19, "lower_mark_eV": -2.1, "upper_mark_eV": -0.5}, "S 3p": {"electrons_per_atom": 5.5, "centre_eV": -1.1, "lower_mark_eV": -2.0, "upper_mark_eV": -0.6}}, "shares_within_0.3_eV_of_the_valence_band_top_percent": {"Se 4p": 51, "S 3p": 42, "Sr 4d": 5, "the rest": 2}, "shares_within_0.3_eV_of_the_conduction_band_bottom_percent": {"Sr 4d": 95, "Se 4p": 1, "S 3p": 1, "the rest": 3}, "shares_of_the_highest_filled_state_percent": {"Se 4p": 59, "S 3p": 39, "the rest": 2}, "shares_of_the_lowest_empty_state_percent": {"Sr 4d": 98, "the rest": 2}}, "structure": {"cell": {"a": 4.337, "c": 6.133}, "sites": [["Sr", "1a", 0, 0, 0], ["Sr", "1d", 0.5, 0.5, 0.5], ["Se", "1b", 0, 0, 0.5], ["S", "1c", 0.5, 0.5, 0]], "relaxed_in": "r²SCAN+rVV10", "starting_structure": "a calculated one from the Open Quantum Materials Database"}, "ground_state": {"method": "r²SCAN+rVV10", "program": "our DFT code", "energy_above_hull_meV_per_atom": 14, "magnetic_order": "none"}, "notes_on_the_results": {"notes": ["The remaining notes are on the crystal's structure and ground state.", "Another structure of this formula, one from the Materials Project in space group R-3m, lies 8 meV per atom below the crystal."]}, "run_times": {"this_property": ["Our DFT code, r²SCAN+rVV10 single point with density of states, 2 runs (4 atoms, 144 k-points, 1,521-point k-mesh for the density of states): 14 s each on 4 vCPUs (AMD EPYC).", "Of these, the runs added for the analysis of the shells (methods run: r²SCAN+rVV10) used 56 vCPU-seconds.", "Of these, the runs added for the analysis of the band edges (methods run: r²SCAN+rVV10) used 56 vCPU-seconds.", "A calculation may also rest on runs that weren't added for it."]}}